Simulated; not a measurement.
{"formula": "LaCu2O4", "space_group": "C2/c", "property": "surface energy and band edges", "of": {"face": "(1 1 1)", "terminations": ["Cu, with O at 0.62 Å beneath it as cut", "O, with LaO at 0.31 Å beneath it as cut"]}, "method": {"name": "r²SCAN on a slab, with HSE06 for the band edges that are marked so", "program": "dft", "known_error": "Magnets with a gap are untested, and on ten faces of other crystals ionisation energies were on average 0.8 eV too low in r²SCAN and 0.4 eV off in HSE06, and up to 1.7 and 1.1 too low."}, "notes": ["The slab was started in the crystal's magnetic order, and no other was tried at the face.", "The band edges are the crystal's own, and leave out the face's states in the gap, which either side may hold.", "The moments are sizes, for each element's outermost atoms, however deep those lie. Each is within a sphere whose radius is about 0.4 of its atom's shortest bond, so a change in that bond at the face changes the value by that alone.", "The cut breaks 9.2 La–O (2.52 to 2.53 Å) and 6.1 Cu–O (1.93 to 1.94 Å) bonds per nm², for the two new faces together.", "The slab's two sides differ, so its energy and stress are their means, and any pair of numbers is in the order of the terminations.", "The slab's atoms weren't shaken in DFT, so any distortion that orders the orbitals at the face may have been missed. In our tests with a U on six faces whose ions have a choice of orbitals, shaking lowered two surface energies, by 12 and 23%.", "The slab is bare and stoichiometric. A learned potential (PET-OMat) chose its cut and starting positions, from which r²SCAN relaxed it, with its middle held. A reconstruction may have been missed.", "The remaining notes are on the crystal's structure and ground state.", "r²SCAN can choose the wrong magnetic order, or give one to a crystal that really has none."], "caution": "Some of these results are doubtful; see the notes after them.", "values": {"mean_surface_energy_J_per_m2": 1.07, "ionisation_energy_eV": [4.99, 4.76], "electron_affinity_eV": [4.59, 4.36], "ionisation_energy_hse06_eV": [6.1, 5.75], "electron_affinity_hse06_eV": [4.29, 3.94], "filled_surface_states_above_valence_top_eV": 0.25, "mean_tensile_surface_stress_averaged_over_directions_N_per_m": 1.3, "outer_atoms_move_out_from_slab_middle_A": [{"Cu": -0.61}, {"O": -0.24}], "moment_within_spheres_of_topmost_atoms_μB": [{"Cu": 0.02}, {"Cu": {"least": 0.01, "greatest": 0.54}}], "their_moment_within_spheres_in_the_crystal_μB": [{"Cu": 0.56}, {"Cu": {"least": 0.01, "greatest": 0.56}}]}, "structure": {"cell": {"a": 8.201, "b": 9.746, "c": 5.843, "beta": 133.87}, "sites": [["La", "4e", 0, 0.3754, 0.25], ["Cu", "4a", 0, 0, 0], ["Cu", "4c", 0.25, 0.25, 0], ["O", "8f", 0.1504, 0.1757, 0.1761], ["O", "8f", 0.2261, 0.4221, 0.1117]], "relaxed_in": "r²SCAN", "starting_structure": "a calculated one from the Materials Project", "slab": {"atoms": 84, "thickness_A": 15.4, "surface_cell": {"a": 6.37, "b": 10.39, "gamma": 98.4}}}, "ground_state": {"method": "r²SCAN", "program": "dft", "energy_above_hull_meV_per_atom": 0, "magnetic_order": "antiferromagnetic", "kind_of_order_is_decided_in_this_method": false}, "notes_on_the_results": {"notes": ["Relaxing moves O atoms by up to 1.1 Å, so the values are of a face that has rearranged, and may no longer end as it was cut.", "The slab has a gap of at most 0.2 eV. That may be because its faces have states of their own or charge passes between them, but also because its d or f electrons have filled other orbitals than in the crystal, so all its values are doubtful.", "The surface stress isn't converged with thickness: a thinner slab gives 1.5 N/m.", "The remaining notes are on the crystal's structure and ground state.", "The magnetic order is undecided, since the lowest states are too close to rank with confidence.", "Without a U, the gap in r²SCAN of a compound with moments on an open d shell can be several times too narrow."]}, "run_times": {"this_property": ["The learned potential PET-OMat, first guess at the structure, which DFT may not use (14 atoms): 14 s on 4 vCPUs (Intel Xeon).", "The learned potential PET-OMat, screening and relaxations of candidate slabs, 3 runs (at most 96 atoms): from 2.2 min (1 face) to 6.6 min (13 faces) on 16 vCPUs (AMD EPYC), summing to 12 min.", "r²SCAN single point, 21 runs (spin-polarised): from 13 s (14 atoms, 175 k-points) to 18 min (56 atoms, 90 k-points, cell with vacuum) on 16 vCPUs, summing to 1.7 h.", "r²SCAN single point, 3 runs (112 atoms, 54 k-points, spin-polarised, cell with vacuum): 18 to 26 min each on 32 vCPUs (Intel Xeon), summing to 63 min.", "r²SCAN single point (14 atoms, 210 k-points, spin-polarised): 68 s on 4 vCPUs (Intel Xeon).", "r²SCAN single point (56 atoms, 15 k-points, spin-polarised, cell with vacuum): 2.5 min on 16 vCPUs (AMD EPYC).", "r²SCAN single point (14 atoms, 1,170 k-points, spin-polarised): 6 s on one H100 GPU.", "r²SCAN relaxation in a fixed cell (56 atoms, 12 k-points, spin-polarised, cell with vacuum, 6 steps): 2.3 min on 16 vCPUs (AMD EPYC).", "r²SCAN relaxation in a fixed cell, 5 runs (spin-polarised, cell with vacuum): from 4.8 min (84 atoms, 12 k-points, 7 steps) to 14 min (84 atoms, 24 k-points, 8 steps) on 16 vCPUs, summing to 41 min.", "r²SCAN relaxation in a fixed cell (112 atoms, 24 k-points, spin-polarised, cell with vacuum, 6 steps): 11 min on 32 vCPUs (Intel Xeon).", "r²SCAN single point with band energies, 3 runs (spin-polarised): from 15 s (14 atoms, 5×5×5 k-mesh, bands at 1 k-point) to 5.3 min (112 atoms, 15 k-points, bands at 17 k-points, cell with vacuum) on 16 vCPUs, summing to 9.6 min.", "r²SCAN single point with band energies (14 atoms, 48 k-points, bands at 1 k-point, spin-polarised): 24 s on 4 vCPUs (Intel Xeon).", "HSE06 single point with band energies (14 atoms, 48 k-points, bands at 1 k-point, spin-polarised): 73 s on 16 vCPUs (Intel Xeon).", "HSE06 single point, 2 runs (6 k-points, spin-polarised, cell with vacuum): 3.5 min (56 atoms) and 41 min (84 atoms) on 16 vCPUs.", "HSE06 single point (84 atoms, 8 k-points, spin-polarised, cell with vacuum): 26 min on 32 vCPUs (Intel Xeon).", "Together these used 110 vCPU-hours and 6 s of an H100.", "These runs were for 5 cuts of its faces together."]}}